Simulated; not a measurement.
{"formula": "C16H10Fe2N2O5S", "space_group": "P-1", "property": "Bader charges", "method": {"name": "r²SCAN+rVV10, with Bader's analysis of the density", "program": "our DFT code", "known_error": "In our tests on over 100 crystals, our DFT code's and VASP's mean charges of an element differed by 0.01 e in the median, and by about 0.3 e at most, in perchlorates, where our DFT code's match a calculation with all the electrons."}, "notes": ["Sites are numbered by element in the order of the structure's list, and are given only where an element's atoms differ by 0.05 e or more.", "A Bader charge is not an oxidation state: in a salt it's usually smaller, and in an alloy it also counts how the atoms share the space.", "Our own script averages the atoms' charges, and gives any maximum of the density on a bond between two like atoms of a non-metal or metalloid to those atoms.", "The remaining notes are on the crystal's structure and ground state.", "In a crystal of molecules, the gap in r²SCAN+rVV10 was typically 35 to 45% narrower than by G₀W₀ in our tests."], "structure": {"cell": {"a": 8.841, "b": 9.099, "c": 11.464, "alpha": 102.63, "beta": 102.1, "gamma": 107.34}, "sites": [["N", "2i", 0.0692, 0.036, 0.3179], ["N", "2i", 0.1784, 0.3743, 0.1532], ["H", "2i", 0.0741, 0.693, 0.4599], ["H", "2i", 0.1112, 0.5438, 0.2608], ["H", "2i", 0.1821, 0.0327, 0.7013], ["H", "2i", 0.1534, 0.107, 0.9241], ["H", "2i", 0.1924, 0.263, 0.6163], ["H", "2i", 0.1867, 0.7455, 0.1504], ["H", "2i", 0.3023, 0.6808, 0.9712], ["H", "2i", 0.3323, 0.8703, 0.4357], ["H", "2i", 0.3312, 0.4123, 0.912], ["H", "2i", 0.367, 0.1806, 0.0027], ["Fe", "2i", 0.1095, 0.2142, 0.2448], ["Fe", "2i", 0.3858, 0.1677, 0.3093], ["C", "2i", 0.0721, 0.06, 0.6712], ["C", "2i", 0.0761, 0.1867, 0.6224], ["C", "2i", 0.0719, 0.7893, 0.4188], ["C", "2i", 0.0997, 0.8148, 0.8121], ["C", "2i", 0.1611, 0.3621, 0.3882], ["C", "2i", 0.1614, 0.5192, 0.1836], ["C", "2i", 0.2136, 0.0126, 0.3524], ["C", "2i", 0.2037, 0.6316, 0.1213], ["C", "2i", 0.2167, 0.8892, 0.4061], ["C", "2i", 0.2376, 0.3381, 0.0555], ["C", "2i", 0.2461, 0.1743, 0.0149], ["C", "2i", 0.2678, 0.5956, 0.0224], ["C", "2i", 0.2841, 0.4468, 0.9895], ["C", "2i", 0.4508, 0.2778, 0.4682], ["C", "2i", 0.4848, 0.6759, 0.7345], ["C", "2i", 0.4959, 0.0366, 0.2975], ["O", "2i", 0.1892, 0.4623, 0.4799], ["O", "2i", 0.2388, 0.832, 0.8414], ["O", "2i", 0.4015, 0.5767, 0.7644], ["O", "2i", 0.441, 0.0577, 0.7107], ["O", "2i", 0.4925, 0.3453, 0.5737], ["S", "2i", 0.1956, 0.0566, 0.1189]], "relaxed_in": "r²SCAN+rVV10", "starting_structure": "a measured one from the Crystallography Open Database"}, "values": {"mean_charges_e": {"N": -1.31, "H": 0.09, "Fe": 0.87, "C": 0.4, "O": -1.22, "S": -0.29}, "charges_of_unlike_sites_e": {"Fe1": 0.96, "Fe2": 0.79, "C1": 0.49, "C2": -0.01, "C3": -0.05, "C4": 0.93, "C5": 0.93, "C6": 0.5, "C7": 0.35, "C8": 0.0, "C9": -0.03, "C10": 0.52, "C11": -0.11, "C12": -0.02, "C13": -0.01, "C14": 0.96, "C15": 0.98, "C16": 0.97}, "mean_basin_volumes_Å3": {"N": 11.8, "H": 6.3, "Fe": 9.3, "C": 10.5, "O": 19.3, "S": 22.7}}, "ground_state": {"method": "r²SCAN+rVV10", "program": "our DFT code", "energy_above_hull_meV_per_atom": 289, "magnetic_order": "none"}, "notes_on_the_results": {"notes": ["The basins leave out 5% of the cell, where the density is under 0.001 electrons per bohr³.", "The remaining notes are on the crystal's structure and ground state.", "Its volume ends 8% smaller than in the measured structure from which it began. The calculation leaves out thermal and zero-point expansion."]}, "run_times": {"this_property": ["Our DFT code, r²SCAN+rVV10 single point with Bader charges (72 atoms, 60 k-points): 2.2 min on 16 vCPUs (Intel Xeon)."]}}